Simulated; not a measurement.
{"formula": "Ba2CuGa7", "space_group": "P4mm", "property": "Bader charges", "method": {"name": "r²SCAN, with Bader's analysis of the density", "program": "our DFT code", "known_error": "In our tests on over 100 crystals, our DFT code's and VASP's mean charges of an element differed by 0.01 e in the median, and by about 0.3 e at most, in perchlorates, where our DFT code's match a calculation with all the electrons."}, "notes": ["Sites are numbered by element in the order of the structure's list, and are given only where an element's atoms differ by 0.05 e or more.", "A Bader charge is not an oxidation state: in a salt it's usually smaller, and in an alloy it also counts how the atoms share the space.", "Our own script averages the atoms' charges, and gives any maximum of the density on a bond between two like atoms of a non-metal or metalloid to those atoms.", "Electrons between the atoms, as in an electride, count as an atom's unless the density has a maximum there."], "values": {"mean_charges_e": {"Ba": 1.2, "Cu": -0.45, "Ga": -0.28}, "charges_of_unlike_sites_e": {"Ga1": -0.36, "Ga2": -0.45, "Ga3": -0.4, "Ga4": -0.14, "Ga5": -0.23}, "mean_basin_volumes_Å3": {"Ba": 25.7, "Cu": 18.4, "Ga": 21.1}}, "structure": {"cell": {"a": 4.469, "c": 10.907}, "sites": [["Ba", "1a", 0, 0, 0], ["Ba", "1b", 0.5, 0.5, 0.4984], ["Cu", "1a", 0, 0, 0.3683], ["Ga", "1a", 0, 0, 0.6068], ["Ga", "1b", 0.5, 0.5, 0.1197], ["Ga", "1b", 0.5, 0.5, 0.8771], ["Ga", "2c", 0.5, 0, 0.2565], ["Ga", "2c", 0.5, 0, 0.7462]], "relaxed_in": "r²SCAN", "starting_structure": "a calculated one, made by putting other elements into a structure from the Materials Project or the Crystallography Open Database and relaxing it with the learned potential PET-OMat"}, "ground_state": {"method": "r²SCAN", "program": "our DFT code", "energy_above_hull_meV_per_atom": 23, "magnetic_order": "none"}, "run_times": {"this_property": ["Our DFT code, r²SCAN single point with Bader charges (10 atoms, 384 k-points): 47 s on 4 vCPUs (AMD EPYC)."]}}